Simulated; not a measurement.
{"formula": "NaMn2Se3", "space_group": "P-3m1", "property": "band gap", "method": {"name": "HSE06, without phonons or spin–orbit coupling", "program": "dft", "known_error": "In our tests HSE06 left no gap in two magnets that are measured to have one of about 1 eV or more."}, "notes": ["The calculation keeps the crystal's symmetry, so it could miss a gap that needs orbitals or charges to order, or atoms to pair.", "The remaining notes are on the crystal's structure and ground state.", "Without a U, r²SCAN can turn an insulating sulfide or selenide with moments into a metal, as r²SCAN did GaV₄S₈ in our tests, though most such metals had no gap in HSE06 either.", "r²SCAN can give a metal moments that are too large, or that the real one lacks, and can choose the wrong order.", "r²SCAN's large moments on Mn made several metals' volumes over 5% too large in our tests."], "caution": "The crystal's structure or ground state is in some doubt; see the notes after the results.", "values": {"band_gap_eV": 0.0}, "structure": {"cell": {"a": 3.813, "c": 9.947}, "sites": [["Na", "1a", 0, 0, 0], ["Mn", "2d", "1/3", "2/3", 0.3345], ["Se", "1b", 0, 0, 0.5], ["Se", "2d", "1/3", "2/3", 0.7994]], "relaxed_in": "r²SCAN", "starting_structure": "a guess, made by putting other elements into another crystal's structure, and relaxing or resizing it with learned potentials"}, "ground_state": {"method": "r²SCAN", "program": "dft", "energy_above_hull_meV_per_atom": 0, "band_gap_eV": 0.0, "magnetic_order": "antiferromagnetic", "kind_of_order_is_decided_in_this_method": false}, "notes_on_the_results": {"notes": ["The valence and conduction bands overlap, by at least 0.63 eV.", "The remaining notes are on the crystal's structure and ground state.", "The magnetic order is undecided, since the lowest states are too close to rank with confidence.", "In its magnetic order, a distortion strains the crystal by up to 0.7% and shifts atoms by up to 0.02 Å, which is averaged out in the structure that is given."]}, "run_times": {"this_property": ["HSE06 single point with band energies, 2 runs (12 atoms, 72 k-points, bands at 14 k-points, spin-polarised): 97 s to 1.7 min each on 16 vCPUs (Intel Xeon).", "PBEsol+U single point, 2 runs (12 atoms, 12 k-points, spin-polarised): 8 to 9 s each on 4 vCPUs (Intel Xeon).", "PBEsol+U search for the lowest filling of the orbitals (12 atoms, 12 k-points, spin-polarised, light settings): 31 s on 4 vCPUs (Intel Xeon).", "Together these used 56 vCPU-minutes."]}}